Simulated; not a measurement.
{"formula": "Li3P7", "space_group": "P2_12_12_1", "property": "dielectric response", "method": {"name": "r²SCAN perturbation theory, at 0 K", "program": "dft", "known_error": "In our tests against measurements, in r²SCAN, electronic permittivities of main-group and closed-shell compounds were typically 4% too high (65 crystals), and static ones under 20 were 4% off (85, mostly measured at room temperature)."}, "notes": ["The indices and the reflectance, at normal incidence, hold well below the gap and above the vibrations, and the polarisability is by Clausius and Mossotti's relation. A single permittivity is a mean over directions, and the single index and the reflectance follow from the mean electronic permittivity. The principal indices are listed lowest first, and the birefringence is their spread.", "Tensors have x along a and y in the plane of a and b, and a Born tensor is that of the atom at its site's listed position, with a row for each direction of the field. An element's sites are numbered in the structure's order.", "The listed frequencies are harmonic, at Γ and transverse, with each degenerate set given once. Stability away from Γ wasn't calculated.", "The static permittivity is for a cell that keeps its shape, so it leaves out any part from a piezoelectric strain.", "The remaining notes are on the crystal's structure and ground state.", "The gap in r²SCAN is typically 20 to 30% too narrow, by our tests."], "caution": "Some of these results are doubtful; see the notes after them.", "values": {"static_permittivity": 9.84, "electronic_permittivity": 6.14, "ionic_permittivity": 3.7, "refractive_index": 2.48, "principal_refractive_indices": [2.466, 2.481, 2.484], "birefringence": 0.018, "reflectance_below_the_gap": 0.18, "electronic_polarisability_Å3_per_formula_unit": 29.8, "static_permittivity_tensor": [[10.4, 0, 0], [0, 9.14, 0], [0, 0, 9.94]], "electronic_permittivity_tensor": [[6.08, 0, 0], [0, 6.17, 0], [0, 0, 6.15]], "born_charges_e": [{"site": "Li1", "mean": 1.24, "tensor": [[1.57, 0.04, -0.15], [0.04, 1.12, -0.08], [-0.18, -0.07, 1.02]]}, {"site": "Li2", "mean": 1.5, "tensor": [[1.56, -0.24, -0.09], [-0.26, 1.4, -0.19], [-0.05, -0.11, 1.54]]}, {"site": "Li3", "mean": 1.01, "tensor": [[0.76, -0.23, 0.21], [-0.44, 1.18, 0.33], [0.16, 0.56, 1.1]]}, {"site": "P1", "mean": -0.91, "tensor": [[-0.74, 0.06, 0.16], [0.14, -1.05, 0.05], [-0.02, 0.13, -0.94]]}, {"site": "P2", "mean": -0.21, "tensor": [[-0.02, 0.09, -0.21], [0.23, 0.01, 0.37], [-0.23, 0.37, -0.63]]}, {"site": "P3", "mean": -0.15, "tensor": [[0.02, -0.2, 0.07], [-0.23, -0.36, 0.33], [0.09, 0.24, -0.1]]}, {"site": "P4", "mean": -0.92, "tensor": [[-0.79, -0.14, 0.07], [-0.05, -1.03, 0.03], [0.01, 0.07, -0.94]]}, {"site": "P5", "mean": -0.43, "tensor": [[-0.97, -0.11, 0.29], [-0.24, -0.24, 0.21], [0.29, 0.2, -0.08]]}, {"site": "P6", "mean": -1.07, "tensor": [[-1.22, -0.03, 0.13], [-0.05, -1.02, 0.15], [0.11, 0.12, -0.97]]}, {"site": "P7", "mean": -0.06, "tensor": [[-0.15, 0.43, -0.21], [0.19, -0.02, 0.29], [-0.17, 0.23, -0.01]]}], "infrared_active_frequencies_cm-1": [38, 58, 65, 72, 74, 75, 84, 85, 87, 91, 98, 99, 105, 106, 110, 160, 164, 164, 187, 188, 191, 191, 193, 197, 201, 205, 208, 213, 216, 220, 222, 232, 245, 245, 245, 259, 266, 268, 271, 274, 276, 284, 285, 287, 300, 301, 307, 311, 312, 314, 321, 322, 325, 328, 333, 338, 339, 350, 351, 353, 357, 358, 371, 374, 384, 394, 423, 425, 426, 438, 442, 442, 448, 449, 450, 453, 455, 458, 466, 467, 467, 476, 477, 478, 481, 482, 484], "permittivity_that_each_adds": [0.27, 0.04, 0.01, 0.02, 0.0, 0.03, 0.01, 0.0, 0.02, 0.0, 0.0, 0.0, 0.0, 0.0, 0.05, 0.28, 0.07, 0.12, 0.01, 0.0, 0.09, 0.15, 0.0, 0.13, 0.07, 0.0, 0.01, 0.27, 0.16, 0.0, 0.06, 0.12, 0.07, 0.0, 0.02, 0.21, 0.03, 0.07, 0.08, 0.08, 0.02, 0.15, 0.03, 0.06, 0.0, 0.29, 0.01, 0.1, 0.0, 0.04, 0.01, 0.0, 0.0, 0.0, 0.07, 0.05, 0.12, 0.06, 0.0, 0.02, 0.0, 0.0, 0.01, 0.01, 0.01, 0.01, 0.0, 0.0, 0.0, 0.0, 0.0, 0.01, 0.01, 0.0, 0.0, 0.0, 0.0, 0.0, 0.01, 0.0, 0.02, 0.0, 0.0, 0.01, 0.0, 0.0, 0.0], "other_optical_frequencies_cm-1": [55, 64, 81, 87, 94, 111, 160, 179, 187, 189, 213, 227, 247, 261, 268, 277, 300, 306, 330, 349, 354, 375, 378, 421, 439, 447, 451, 465, 478, 481], "highest_polar_longitudinal_frequency_cm-1": 485}, "structure": {"cell": {"a": 7.625, "b": 9.831, "c": 10.536}, "sites": [["Li", "4a", 0.0703, 0.0255, 0.0147], ["Li", "4a", 0.0977, 0.801, 0.8093], ["Li", "4a", 0.1508, 0.6929, 0.3161], ["P", "4a", 0.0334, 0.9298, 0.2343], ["P", "4a", 0.0339, 0.9436, 0.566], ["P", "4a", 0.0945, 0.6334, 0.0048], ["P", "4a", 0.1265, 0.2816, 0.0046], ["P", "4a", 0.1366, 0.0483, 0.3882], ["P", "4a", 0.1841, 0.4287, 0.6178], ["P", "4a", 0.218, 0.3747, 0.1805]], "relaxed_in": "r²SCAN", "starting_structure": "a calculated one from the Materials Project"}, "ground_state": {"method": "r²SCAN", "program": "dft", "energy_above_hull_meV_per_atom": 3, "magnetic_order": "none"}, "notes_on_the_results": {"notes": ["The k-mesh may be coarse for the vibrations. It wasn't refined further, since a small error in their forces would change the static permittivity by under 4%.", "Of the 3.70 that the ions add to the mean permittivity, 0.29 comes from the vibration at 301 cm⁻¹ (kinetic energy 55% Li and 45% P). The lowest vibration that adds 0.1 or more is at 38 cm⁻¹ (86% P and 14% Li), and adds 0.27. The polar vibrations' mean frequency, weighted by what each adds and taken over inverse squares, is 114 cm⁻¹.", "The lowest optical vibration's kinetic energy is 86% P and 14% Li, and the highest one's 98% P."]}, "run_times": {"this_property": ["r²SCAN DFPT Γ-point phonons, permittivity and Born charges with their ground state (40 atoms, 24 k-points, further k-points of its own for the field's response): 3.8 min on 16 vCPUs (AMD EPYC)."]}}